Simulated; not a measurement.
{"formula": "YIrC2", "space_group": "Amm2", "property": "electric field gradients and quadrupole couplings", "method": {"name": "r²SCAN", "program": "dft", "known_error": "These runs use's own PAW data, which differ from the ground state's."}, "notes": ["The gradients are for atoms at rest. Vzz is the tensor's principal value of largest size. A coupling is the size of eQVzz/h, for the isotope's tabulated quadrupole moment Q (Stone, IAEA, INDC(NDS)-0833, 2021).", "Spin–orbit coupling is left out, which can move the gradients at and beside Ir. In our tests it moved some heavy elements' by next to nothing, and Bi's in Bi₂Se₃ by over half."], "caution": "Some of these results are doubtful; see the notes after them.", "structure": {"cell": {"a": 3.595, "b": 4.611, "c": 6.542}, "sites": [["Y", "2a", 0, 0, 0], ["Ir", "2b", 0.5, 0, 0.375], ["C", "4e", 0.5, 0.1479, 0.682]], "relaxed_in": "r²SCAN", "starting_structure": "a guess, made by putting other elements into another crystal's structure, and relaxing or resizing it with learned potentials"}, "values": {"sites": {"Y": {"Vzz_1e21_V_per_m2": -0.74, "asymmetry": 0.25}, "Ir": {"Vzz_1e21_V_per_m2": 58.1, "asymmetry": 0.18, "Vzz_axis": "along a", "isotope": "191Ir", "quadrupole_coupling_size_MHz": 1146, "highest_NQR_line_MHz": 576}, "C": {"Vzz_1e21_V_per_m2": -3.2, "asymmetry": 0.62}}}, "ground_state": {"method": "r²SCAN", "program": "dft", "energy_above_hull_meV_per_atom": 96, "magnetic_order": "none"}, "notes_on_the_results": {"notes": ["By Löwdin's projections in the DFT code, Ir's d orbitals hold 7.84 electrons, and dxy + dx²−y² − (dxz + dyz)/2 − dz² is −0.33, with z along the axis of Vzz. These counts move charge from anions to cations, so they compare only between sites with like neighbours, and to about 0.03 electron. A positive imbalance makes Vzz more positive, but uneven p orbitals, which aren't counted, often outweigh it.", "The gradient at Ir is less sure than the known error says.", "At Y and C, a coarser mesh of k-points may change the gradient by up to a quarter, or by 0.04 × 10²¹ V/m² where it is small."]}, "run_times": {"this_property": ["r²SCAN single point with electric field gradients (4 atoms, 18,432 k-points): 2.5 min on 4 vCPUs (Intel Xeon).", "r²SCAN single point with electric field gradients on a coarser k-mesh as a check (4 atoms, 7,600 k-points): 49 s on 4 vCPUs (Intel Xeon).", "r²SCAN single point (4 atoms, 4,000 k-points): 23 s on 4 vCPUs (AMD EPYC).", "Together these used 15 vCPU-minutes."]}}